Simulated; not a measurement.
{"formula": "BiNbO4", "space_group": "Pnna", "property": "the electronic and static permittivities, Born charges and optical vibrations at Γ", "method": {"name": "the dielectric response, starting from the crystal as relaxed in r²SCAN0", "program": "our DFT code", "run_in": "r²SCAN0", "by_quantity": ["birefringence: r²SCAN0, of the electrons alone, at long wavelengths; in size", "refractive index: r²SCAN0, of the electrons alone, at long wavelengths"], "in_general": "Perturbation theory gives the electronic permittivity and, except in most magnets, the Born charges. Where it can't take the ground state's functional, another stands in. Harmonic vibrations give the ions' part. Against measurements, r²SCAN's electronic permittivity was typically 5% off (HSE06's 2%), at worst 31% high or 66% low, and the top frequency 3%. Across 120 crystals, r²SCAN's static permittivity was typically 4% off below 20, and 21% above. Our DFT code gives the electrons' response and force constants. A repeat uses VASP. Our own scripts take slopes where runs give only forces or Berry phases, impose symmetry and sum rules, find the modes, and apply Gonze and Lee's formulas.", "caveats": ["Our DFT code calculated the response to a field and the vibrations at Γ by perturbation theory in r²SCAN0, for the relaxed crystal. The force constants come from a coarser k-mesh than usual, and are corrected by the change that r²SCAN shows between the two. The field's k-mesh was a little too coarse. So the response is corrected by two thirds of the change that r²SCAN shows from that mesh to a converged one, since HSE06's electronic permittivity changed by about that share in our tests.", "Those differ slightly, which adds to the error of any difference between the runs, and can by itself fail a check."]}, "caution": "Some of these results are doubtful; see the notes after them.", "values": {"electronic_permittivity": 4.9, "static_permittivity": null, "refractive_index": 2.214, "birefringence": 0.046, "lowest_optical_vibration_at_Γ_in_cm⁻¹": 24, "highest_vibration_at_Γ_without_the_longitudinal_shift_in_cm⁻¹": 928, "highest_vibration_at_Γ_with_the_longitudinal_shift_in_cm⁻¹": 928}, "structure": {"cell": {"a": 5.66, "b": 11.684, "c": 4.981}, "sites": [["Bi", "4c", 0.25, 0, 0.2161], ["Nb", "4d", 0.6503, 0.25, 0.25], ["O", "8e", 0.0836, 0.0982, 0.9139], ["O", "8e", 0.1434, 0.6954, 0.0041]], "relaxed_in": "r²SCAN0", "starting_structure": "a measured one from the Crystallography Open Database"}, "notes_on_the_results": {"notes": ["Our DFT code calculated the response to a field and the vibrations at Γ by perturbation theory in r²SCAN0, for the relaxed crystal. The force constants come from a coarser k-mesh than usual, and are corrected by the change that r²SCAN shows between the two. The field's k-mesh was a little too coarse. So the response is corrected by two thirds of the change that r²SCAN shows from that mesh to a converged one, since HSE06's electronic permittivity changed by about that share in our tests. Uncorrected, its mean is 4.77.", "Electronic permittivity ε∞, with the ions held: 4.81 along a, 5.02 along b and 4.87 along c, with a mean of 4.90. Well below the gap and above the vibrations, the mean gives a refractive index of 2.214, and the birefringence is 0.046.", "Born charges in e, as means over directions: Bi +4.42 (principal values +3.91, +4.24 and +5.11), Nb +7.17, O1 −2.87 (principal values −4.65, −2.91 and −1.05), O2 −2.93 (principal values −5.41, −2.11 and −1.26).", "The static permittivity is too unsure to count as a result. It rests on a polar vibration so soft, at 24 cm⁻¹, that a small error in the forces would change it by more than a fifth. As calculated, the static permittivity would be 21.2 along a, 127 along b and 26.8 along c, with a mean of 58.4. The polar vibrations' mean frequency, weighted by what each adds and taken over inverse squares, is only roughly 38 cm⁻¹.", "Optical vibrations at Γ, without the longitudinal shift, run from 24 to 928 cm⁻¹, and number 69. The lowest one's kinetic energy is 67% Bi and 32% O, and the highest one's 97% O. With the field that a long polar wave brings, the polar vibrations reach 825 cm⁻¹ at most, so the highest frequency is still the 928 of one that isn't polar."], "on_the_method": {"caveats": ["The static permittivity is too unsure to count as a result. It rests on a polar vibration so soft, at 24 cm⁻¹, that a small error in the forces would change it by more than a fifth."]}}, "run_times": {"this_calculation": ["Our DFT code, r²SCAN0 DFPT Γ-point phonons with their ground state (24 atoms, 18 k-points): 55 min on 16 vCPUs (Intel Xeon).", "Our DFT code, r²SCAN DFPT Γ-point phonons with their ground state, 2 runs (24 atoms): 26 s (18 k-points) and 93 s (24 k-points) on 16 vCPUs (AMD EPYC).", "Our DFT code, r²SCAN0 single point (24 atoms, 8 k-points): 16 s on 16 vCPUs (Intel Xeon).", "Our DFT code, r²SCAN0 DFPT permittivity and Born charges with their ground state (24 atoms, 8 k-points): 6.9 min on 16 vCPUs (Intel Xeon).", "Our DFT code, r²SCAN DFPT permittivity and Born charges with their ground state (24 atoms, 8 k-points): 4.5 min on 4 vCPUs (Intel Xeon).", "Our DFT code, r²SCAN DFPT permittivity and Born charges with their ground state (24 atoms, 24 k-points, 24-point k-mesh for the density and further k-points of its own for the field's response): 2.3 min on 16 vCPUs (Intel Xeon).", "Together these used 18 vCPU-hours."]}}